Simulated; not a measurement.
{"formula": "Na3Ce2InS6", "space_group": "C2/m", "property": "band gap", "method": {"name": "HSE06, without phonons or spin–orbit coupling", "program": "dft", "known_error": "We have no test on such magnets, and in our tests on 44 magnetic insulators of 3d metals HSE06 missed the measured gap by 0.7 eV on average."}, "notes": ["HSE06's band edges were sought on its k-mesh, at points where the ground state's bands lie at or near their edges, and where its own levels pointed to a narrower gap. So a place that symmetry doesn't fix is usually taken from those bands, and is only rough.", "HSE06 with spin–orbit coupling isn't set up here for magnets.", "Spin–orbit coupling, which is left out, splits a partly filled f shell, and may change this gap markedly.", "Coordinates of k are in the reciprocal axes of the conventional cell.", "The remaining notes are on the crystal's structure and ground state.", "r²SCAN leaves the 4f electron of trivalent Ce at the Fermi level, which can make an insulator a metal. A partly filled 4f shell has several states in r²SCAN, and a calculation can end in one that is up to 0.1 eV per atom above the lowest.", "r²SCAN can choose the wrong magnetic order, or give one to a crystal that really has none."], "caution": "The crystal's structure or ground state is in some doubt; see the notes after the results.", "values": {"band_gap_eV": 2.49, "gap_type": "direct", "valence_top_at": "near k = (0.33, 1, −0.33)", "conduction_bottom_at": "near k = (0.33, 1, −0.33)", "least_direct_gap_eV": 2.49, "band_gap_with_spin_orbit_eV": null}, "structure": {"cell": {"a": 7.004, "b": 12.147, "c": 7.075, "beta": 109.26}, "sites": [["Na", "2a", 0, 0, 0], ["Na", "4g", 0, 0.3359, 0], ["Ce", "4h", 0, 0.1671, 0.5], ["In", "2d", 0, 0.5, 0.5], ["S", "4i", 0.2614, 0, 0.7287], ["S", "8j", 0.2359, 0.342, 0.7334]], "relaxed_in": "r²SCAN", "starting_structure": "a calculated one from the Alexandria database"}, "ground_state": {"method": "r²SCAN", "program": "dft", "energy_above_hull_meV_per_atom": 36, "band_gap_eV": 0.38, "magnetic_order": "antiferromagnetic", "kind_of_order_is_decided_in_this_method": false}, "notes_on_the_results": {"notes": ["The valence bands are as high at the zone-boundary point k = (0, 1, 0), to within 0.01 eV.", "The remaining notes are on the crystal's structure and ground state.", "The magnetic order is undecided, since the states that were compared may fill their orbitals differently."]}, "run_times": {"this_property": ["HSE06 single point with band energies (12 atoms, 3×3×3 k-mesh, bands at 5 k-points, spin-polarised): 3.8 min on 16 vCPUs (Intel Xeon)."]}}